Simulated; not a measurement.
{"material": "amorphous SiO₂/largely crystalline HfO₂ with an oxide layer of 50% Ca and 50% Dy", "family": "dipole layers between amorphous silica and largely crystalline hafnia", "design": {"dopant": "Ca", "codopant": "Dy", "share": 50}, "added_cations_1e14_per_cm2": {"Ca": 3.63, "Dy": 3.63}, "method": "Learned potentials made this structure. NEP89 quenched the two films, and PET-MAD relaxed them, and then, with every mass set to 25 u, melted the middle of the stack at 5000 K, held it at 3200 K for 4.5 ps, cooled it to 1400 K in 9 ps and then to 100 K, and relaxed it. r²SCAN in our DFT code at 500 eV (PAW, Γ point, dipole correction) then relaxed it for up to 12 steps, towards 0.12 eV/Å. Atoms tagged 0 stayed where the potentials put them, and those tagged 2 moved as one body. The undoped stacks' and crystalline oxides' values were calculated beforehand in our DFT code, with the same PAW files. A threshold shift is the vacuum step of a blank, which is the same stack with a layer of HfO₂, less this stack's. The learned potential is poor for open 4f shells, so it melted Y in place of Dy, and only the DFT relaxation tells the two apart. There Dy is trivalent, with its 4f electrons held in the core, so their levels are left out of the gap.", "check_against_measurements": "This method missed its check: for six elements, differences between mean shifts were 0.32 V off, where 0.25 was allowed and predicting no change gives 0.44. That supports a large change's direction, and not its size. The other quantities are unchecked. No measured shift was compared for Ca. Measured with Dy alone, in other stacks: about −0.25 V from a 1 nm cap, of which an unknown share reached the interface (Van Elshocht et al., Journal of Vacuum Science and Technology B 27, 209, 2009).", "limits": "There is no silicon channel, gate metal or fixed charge, and the layer was put at the interface by hand. The potentials have no explicit long-range electrostatics. PET-MAD's energies favour large dipoles more than r²SCAN's do, so it probably exaggerates differences between layers. The slab's free faces can set its gap. The melt's height is fixed by an assumed volume for each oxide, which the added thickness mostly repeats.", "note": "This is one small glass. Its step scatters from glass to glass by 0.6 to 1.2 V, depending on the layer, so only the mean of many is a prediction. A state's shares are as our DFT code divides it among the atoms, and another division would give other shares.", "caution": "Some of these results are doubtful; see the notes after them.", "zero_of_the_shifts": "The blank only adds HfO₂ to HfO₂, which should shift nothing, yet its vacuum step lies 0.26 ± 0.05 V from that of the stack with no layer, for an unknown cause. So the zero of these shifts is unsure by about that much, and those from the blank were mostly more negative than the measured ones.", "threshold_shift_of_all_cells_V": {"mean": -0.68, "standard_error": 0.082, "cells": 128, "mean_from_the_stack_with_no_layer": -0.415}, "r2SCAN": {"vacuum_step_hafnia_less_silica_eV": -0.571, "slab_gap_eV": 4.529, "highest_filled_state_shares": {"O": 0.95, "Si": 0.0, "Hf": 0.04, "Dy": 0.0, "Ca": 0.0}, "lowest_empty_state_shares": {"O": 0.53, "Si": 0.03, "Hf": 0.34, "Dy": 0.04, "Ca": 0.06}, "threshold_shift_V": -0.847, "largest_force_left_eV_per_angstrom": 0.097, "dopants": {"Ca": {"effective_coordination_number": 4.8, "oxygen_bond_angstrom": 2.315, "share_of_its_oxygens_on_Si": 0.41, "share_of_its_oxygens_on_Hf": 0.71}, "Dy": {"effective_coordination_number": 6.01, "oxygen_bond_angstrom": 2.276, "share_of_its_oxygens_on_Si": 0.5, "share_of_its_oxygens_on_Hf": 0.67}}, "Si_O_Si_bridges": 41, "oxygens_on_one_Si": 14, "O_O_bonds": 0}, "structure_from_the_learned_potentials": {"cell_angstrom": [10.5, 10.5, 29.0], "elements": "O O O O O O Si O O O O O Si Si O O Si O O Si O O Si Si O O O Si O Si Si O O O O O Si O O O Si O O Si Si Si O Si Si Si Si Si O O Si Si O O O O O Si O O Si O O O O O O O Hf O Hf Hf O Hf Hf Hf O Hf O O O O O O O Hf Hf O Hf Hf O O O O Hf O O O Hf O O O O Hf O O O O O Hf O O O Hf Hf Hf O Hf O O O Hf Hf O O O O O O O O O O Hf Hf O O O Hf O Dy Dy O Ca O Dy O O O Dy O O Ca O Ca Ca O O", "tags": "110111010000111101000011111101010110011010100010111110011111100110000001211121212222122121212111212211212112111221112111122221221122122221211122111111111111111111", "positions_angstrom": [[8.694, 10.487, 15.874], [1.458, 10.423, 15.695], [5.738, 10.232, 6.384], [7.674, 6.193, 12.064], [3.763, 3.981, 12.961], [5.005, 1.941, 10.08], [6.43, 6.566, 7.612], [3.021, 6.304, 13.859], [1.25, 0.537, 7.497], [0.655, 1.933, 5.376], [3.642, 8.702, 6.822], [6.142, 5.999, 9.134], [7.2, 4.615, 12.328], [5.14, 6.834, 10.161], [10.034, 1.385, 9.195], [2.664, 7.939, 11.373], [0.728, 7.141, 8.013], [2.285, 1.901, 9.517], [9.621, 7.134, 5.466], [8.644, 1.46, 8.351], [10.139, 5.967, 7.77], [3.02, 0.403, 5.704], [3.373, 5.443, 12.471], [8.572, 2.006, 12.381], [8.601, 8.7, 11.702], [7.306, 1.496, 11.416], [0.211, 7.321, 12.176], [3.809, 2.818, 14.153], [0.461, 9.756, 5.271], [7.223, 7.818, 12.029], [0.999, 1.764, 8.533], [4.558, 6.007, 11.457], [2.16, 6.698, 7.36], [0.893, 7.17, 9.623], [8.552, 3.667, 12.413], [4.944, 6.432, 6.898], [1.363, 0.512, 5.88], [7.535, 2.471, 9.083], [10.224, 9.522, 13.722], [7.773, 0.113, 8.125], [3.695, 1.066, 9.667], [8.379, 9.39, 5.954], [6.37, 3.924, 11.112], [7.14, 9.61, 7.012], [4.124, 10.233, 6.761], [3.674, 7.267, 7.533], [2.723, 9.761, 13.275], [10.28, 2.947, 6.361], [1.825, 6.108, 15.019], [10.134, 8.875, 12.252], [1.411, 6.924, 11.123], [6.522, 2.471, 10.355], [0.114, 4.529, 17.918], [0.056, 8.493, 7.417], [9.87, 8.713, 5.965], [2.448, 9.492, 11.716], [0.822, 9.744, 11.449], [2.212, 5.294, 16.379], [2.015, 5.482, 11.527], [0.595, 5.203, 14.494], [10.043, 1.514, 12.185], [9.252, 5.818, 6.414], [8.962, 2.128, 6.899], [6.116, 7.977, 10.824], [8.573, 1.466, 15.212], [9.746, 4.379, 5.77], [3.961, 7.389, 9.128], [6.796, 8.162, 7.675], [7.65, 5.815, 6.819], [4.055, 0.388, 8.255], [0.745, 3.134, 7.677], [3.388, 10.43, 10.79], [5.19, 6.743, 22.199], [5.288, 9.925, 15.875], [1.815, 5.685, 18.453], [5.028, 0.328, 17.695], [5.189, 2.859, 23.672], [7.022, 8.256, 19.672], [3.439, 4.155, 23.302], [10.243, 9.006, 15.761], [1.69, 2.86, 23.674], [6.941, 9.406, 23.3], [10.44, 0.376, 21.914], [6.94, 2.905, 21.718], [7.074, 7.098, 18.016], [5.192, 8.111, 23.67], [5.189, 0.051, 23.724], [3.707, 4.597, 18.632], [3.438, 2.904, 21.717], [8.837, 5.733, 18.122], [3.44, 9.406, 23.3], [8.707, 6.918, 20.061], [6.937, 4.155, 23.302], [10.414, 3.11, 19.529], [8.616, 4.212, 19.432], [1.774, 6.976, 20.061], [3.44, 0.377, 21.91], [6.699, 1.294, 18.227], [8.688, 6.741, 22.2], [10.443, 8.156, 21.714], [1.649, 1.711, 20.031], [8.603, 9.42, 19.59], [10.44, 9.403, 23.301], [1.619, 4.217, 19.86], [3.441, 5.628, 21.913], [3.323, 9.57, 17.668], [3.545, 1.69, 17.985], [1.689, 6.741, 22.198], [5.361, 9.454, 19.195], [0.088, 2.0, 17.832], [4.802, 3.216, 15.368], [8.69, 8.11, 23.671], [8.689, 0.052, 23.729], [6.994, 2.814, 19.523], [6.757, 4.683, 13.877], [5.146, 2.131, 20.138], [10.441, 2.903, 21.72], [3.405, 8.411, 19.506], [10.404, 8.368, 19.549], [3.308, 2.907, 19.627], [2.252, 2.64, 14.685], [5.191, 1.492, 22.199], [3.441, 8.155, 21.715], [1.689, 5.301, 23.725], [5.189, 5.301, 23.727], [6.49, 4.161, 15.869], [1.69, 1.491, 22.202], [8.691, 2.861, 23.675], [1.442, 7.66, 15.42], [8.359, 5.095, 16.286], [8.686, 5.301, 23.728], [6.938, 5.627, 21.912], [1.673, 9.447, 19.73], [6.943, 8.156, 21.714], [1.689, 8.11, 23.669], [6.942, 0.379, 21.912], [1.691, 0.051, 23.727], [5.164, 5.914, 18.152], [10.439, 4.155, 23.304], [5.218, 6.954, 20.027], [6.338, 4.206, 18.098], [8.734, 1.788, 20.052], [8.692, 1.493, 22.203], [10.437, 5.628, 21.914], [1.632, 0.421, 18.074], [3.127, 9.14, 15.427], [7.662, 2.464, 16.047], [5.907, 0.136, 13.476], [5.512, 5.981, 16.199], [1.099, 0.979, 13.653], [8.916, 7.648, 15.445], [0.013, 6.935, 18.126], [6.6, 8.357, 13.405], [0.703, 3.511, 16.033], [10.046, 2.061, 14.906], [10.431, 9.482, 17.744], [6.732, 7.9, 15.69], [4.249, 1.467, 13.442], [8.787, 0.547, 18.099], [9.059, 5.84, 14.196], [3.42, 7.062, 18.029], [7.868, 1.331, 13.734]]}, "structure_after_r2SCAN": {"cell_angstrom": [10.5, 10.5, 29.0], "elements": "O O O O O O Si O O O O O Si Si O O Si O O Si O O Si Si O O O Si O Si Si O O O O O Si O O O Si O O Si Si Si O Si Si Si Si Si O O Si Si O O O O O Si O O Si O O O O O O O Hf O Hf Hf O Hf Hf Hf O Hf O O O O O O O Hf Hf O Hf Hf O O O O Hf O O O Hf O O O O Hf O O O O O Hf O O O Hf Hf Hf O Hf O O O Hf Hf O O O O O O O O O O Hf Hf O O O Hf O Dy Dy O Ca O Dy O O O Dy O O Ca O Ca Ca O O", "tags": "110111010000111101000011111101010110011010100010111110011111100110000001211121212222122121212111212211212112111221112111122221221122122221211122111111111111111111", "positions_angstrom": [[8.63, 10.629, 15.706], [1.515, 10.579, 15.544], [5.738, 10.232, 6.384], [7.688, 6.346, 11.907], [3.796, 4.132, 12.97], [5.016, 2.022, 10.017], [6.43, 6.566, 7.612], [3.029, 6.491, 13.757], [1.25, 0.537, 7.497], [0.655, 1.933, 5.376], [3.642, 8.702, 6.822], [6.142, 5.999, 9.134], [7.264, 4.741, 12.164], [5.17, 6.894, 10.132], [10.033, 1.382, 9.191], [2.694, 8.003, 11.285], [0.728, 7.141, 8.013], [2.296, 1.918, 9.495], [9.621, 7.134, 5.466], [8.644, 1.46, 8.351], [10.139, 5.967, 7.77], [3.02, 0.403, 5.704], [3.404, 5.574, 12.427], [8.625, 2.12, 12.246], [8.666, 8.83, 11.54], [7.348, 1.586, 11.293], [0.242, 7.459, 12.14], [3.729, 2.988, 14.165], [0.461, 9.756, 5.271], [7.265, 7.992, 11.871], [0.999, 1.764, 8.533], [4.619, 6.112, 11.453], [2.16, 6.698, 7.36], [0.871, 7.204, 9.61], [8.609, 3.786, 12.202], [4.944, 6.432, 6.898], [1.363, 0.512, 5.88], [7.535, 2.53, 8.981], [10.257, 9.697, 13.595], [7.773, 0.113, 8.125], [3.721, 1.111, 9.645], [8.379, 9.39, 5.954], [6.382, 4.016, 11.001], [7.14, 9.61, 7.012], [4.124, 10.233, 6.761], [3.674, 7.267, 7.533], [2.752, 9.765, 13.22], [10.28, 2.947, 6.361], [1.784, 6.303, 14.846], [10.183, 9.033, 12.137], [1.426, 6.999, 11.098], [6.538, 2.559, 10.262], [0.106, 4.869, 17.76], [0.056, 8.493, 7.417], [9.87, 8.713, 5.965], [2.492, 9.546, 11.663], [0.891, 9.837, 11.315], [2.165, 5.491, 16.197], [2.05, 5.559, 11.48], [0.559, 5.433, 14.27], [10.095, 1.604, 12.1], [9.252, 5.818, 6.414], [8.962, 2.128, 6.899], [6.138, 8.095, 10.683], [8.592, 1.611, 15.041], [9.746, 4.379, 5.77], [3.961, 7.389, 9.128], [6.796, 8.162, 7.675], [7.65, 5.815, 6.819], [4.055, 0.388, 8.255], [0.745, 3.134, 7.677], [3.481, 10.497, 10.795], [5.204, 7.084, 21.959], [5.295, 10.176, 15.662], [1.84, 5.98, 18.226], [5.035, 0.662, 17.455], [5.203, 3.2, 23.433], [7.025, 8.573, 19.435], [3.453, 4.496, 23.063], [10.256, 9.21, 15.624], [1.704, 3.201, 23.435], [6.955, 9.747, 23.06], [10.454, 0.717, 21.674], [6.953, 3.246, 21.478], [7.075, 7.396, 17.772], [5.206, 8.452, 23.43], [5.203, 0.392, 23.485], [3.733, 4.942, 18.439], [3.452, 3.245, 21.478], [8.857, 6.062, 17.896], [3.454, 9.746, 23.06], [8.724, 7.236, 19.812], [6.951, 4.496, 23.062], [10.415, 3.442, 19.323], [8.6, 4.539, 19.202], [1.822, 7.3, 19.801], [3.454, 0.718, 21.671], [6.693, 1.603, 18.019], [8.702, 7.082, 21.96], [10.457, 8.497, 21.474], [1.663, 2.04, 19.795], [8.601, 9.734, 19.369], [10.454, 9.744, 23.062], [1.641, 4.536, 19.64], [3.455, 5.969, 21.673], [3.356, 9.907, 17.498], [3.56, 2.016, 17.763], [1.703, 7.082, 21.958], [5.394, 9.78, 18.961], [0.074, 2.326, 17.632], [4.923, 3.225, 15.234], [8.704, 8.451, 23.431], [8.703, 0.393, 23.49], [7.001, 3.124, 19.305], [6.835, 4.799, 13.712], [5.156, 2.455, 19.911], [10.454, 3.244, 21.48], [3.427, 8.721, 19.262], [10.421, 8.696, 19.318], [3.322, 3.23, 19.394], [2.201, 2.941, 14.756], [5.205, 1.833, 21.96], [3.455, 8.496, 21.476], [1.703, 5.642, 23.486], [5.203, 5.642, 23.487], [6.562, 4.349, 15.704], [1.704, 1.832, 21.962], [8.705, 3.202, 23.435], [1.399, 7.839, 15.266], [8.442, 5.256, 16.078], [8.7, 5.642, 23.489], [6.952, 5.968, 21.673], [1.696, 9.768, 19.501], [6.957, 8.497, 21.475], [1.703, 8.451, 23.429], [6.956, 0.72, 21.672], [1.704, 0.392, 23.488], [5.183, 6.222, 17.882], [10.453, 4.496, 23.064], [5.216, 7.276, 19.769], [6.334, 4.494, 17.872], [8.745, 2.115, 19.822], [8.706, 1.834, 21.963], [10.451, 5.969, 21.675], [1.643, 0.754, 17.851], [3.152, 9.218, 15.38], [7.783, 2.673, 15.911], [5.743, 0.387, 13.399], [5.586, 6.195, 15.935], [1.277, 1.166, 13.588], [8.931, 7.834, 15.365], [0.031, 7.279, 17.875], [6.648, 8.586, 13.226], [0.481, 3.804, 15.853], [10.091, 2.132, 14.758], [10.434, 9.83, 17.564], [6.775, 8.232, 15.508], [3.857, 1.577, 13.408], [8.785, 0.873, 17.892], [9.04, 6.122, 14.008], [3.454, 7.404, 17.692], [7.834, 1.53, 13.596]]}, "notes_on_the_results": {"known_limit": "Where our DFT code holds a lanthanide's 4f shell in the core, it uses pslibrary's PAW files with an added f projector. That projector was set by agreement with VASP, so a repeat in VASP isn't wholly independent. "}, "run_times": ["melt and quench of 2 cells with the learned potential PET-MAD, 64 runs (162 atoms): 2,986 to 5,353 s each on 4 vCPUs (AMD EPYC, Intel Xeon).", "r²SCAN relaxation in our DFT code, 128 runs (162 atoms): 137 to 1,012 s each on 16 vCPUs (AMD EPYC, Intel Xeon).", "HSE06 single point in our DFT code, 4 runs (162 atoms): 480 to 729 s each on 16 vCPUs (AMD EPYC)."]}